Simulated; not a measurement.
{"formula": "CuGa2AsSe2", "space_group": "I-4m2", "property": "dielectric response", "method": {"name": "r²SCAN perturbation theory, at 0 K", "program": "dft", "known_error": "In our tests against measurements, in r²SCAN, electronic permittivities were typically 5% off (81 crystals)."}, "notes": ["The remaining notes are on the crystal's structure and ground state.", "r²SCAN puts Cu's and Ag's filled d levels too high, so such a compound's gap is typically 0.6 to 1.1 eV too narrow, and can close."], "caution": "Some of these results are doubtful; see the notes after them.", "values": {"static_permittivity": null, "electronic_permittivity": null, "ionic_permittivity": null, "refractive_index": null, "principal_refractive_indices": null, "birefringence": null, "reflectance_below_the_gap": null, "electronic_polarisability_Å3_per_formula_unit": null, "static_permittivity_tensor": null, "electronic_permittivity_tensor": null, "born_charges_e": null, "infrared_active_frequencies_cm-1": null, "permittivity_that_each_adds": null, "other_optical_frequencies_cm-1": null, "highest_polar_longitudinal_frequency_cm-1": null}, "structure": {"cell": {"a": 3.963, "c": 16.921}, "sites": [["Cu", "2a", 0, 0, 0], ["Ga", "4e", 0, 0, 0.3337], ["As", "2c", 0, 0.5, 0.25], ["Se", "4f", 0, 0.5, 0.5803]], "relaxed_in": "r²SCAN", "starting_structure": "a calculated one, made by putting other elements into a structure from the Materials Project or the Crystallography Open Database and relaxing it with the learned potential PET-OMat"}, "ground_state": {"method": "r²SCAN", "program": "dft", "energy_above_hull_meV_per_atom": 12, "magnetic_order": "none"}, "notes_on_the_results": {"notes": ["The k-mesh may be coarse for the vibrations. It wasn't refined further, since a small error in their forces would change the static permittivity by under 4%.", "The numbers that follow are only as calculated, and are too unsure to count as results. In r²SCAN the least direct gap is only 0.19 eV, which is too small for us to rely on the response to a field.", "Electronic permittivity ε∞, with the ions held: 11.74 in the plane of a and b and 11.55 along c, with a mean of 11.67. Well below the gap and above the vibrations, the mean gives a refractive index of 3.416, and the birefringence is 0.028, with the lower index for a field along c. The least direct gap is only 0.19 eV in r²SCAN, whose gaps are usually too narrow, so the electronic permittivity and the figures that follow from it may be too large. In our tests r²SCAN's ε∞ was 7% above measurement in GaAs, but 29% in Cu₂O, whose band edge has d states.", "Born charges in e, as means over directions: Cu +1.06, Ga +2.38 (principal values +2.10, +2.43 and +2.60), As −2.04, Se −1.89 (principal values −2.84, −1.59 and −1.23).", "Static permittivity, with the ions free and the cell held: 14.6 in the plane of a and b and 13.2 along c, with a mean of 14.1. Of the 2.45 that the ions add to the mean permittivity, 0.93 comes from the vibration at 216 cm⁻¹ (kinetic energy 54% Se and 46% Ga), 0.53 from that at 263 cm⁻¹ (54% As and 46% Ga) and 0.37 from that at 187 cm⁻¹ (55% Se and 43% Cu). The polar vibrations' mean frequency, weighted by what each adds and taken over inverse squares, is 220 cm⁻¹. That leaves out those under 138 cm⁻¹, which together add only 0.09.", "Optical vibrations at Γ, without the longitudinal shift, in cm⁻¹: 62* (×2), 76* (×2), 138*, 149, 187* (×2), 199*, 216* (×2), 263* (×2), 265, 269*. Those marked * are infrared-active. The lowest optical vibration's kinetic energy is 42% Cu, 29% Se, 17% Ga and 12% As, and the highest one's 54% Ga and 41% As. With the field that a long polar wave brings, the highest frequency in any direction is 282 cm⁻¹."]}, "run_times": {"this_property": ["r²SCAN DFPT Γ-point phonons, permittivity and Born charges with their ground state (6 atoms, 400 k-points, 3,200-point k-mesh for the density and further k-points of its own for the field's response): 63 s on 16 vCPUs (AMD EPYC)."]}}